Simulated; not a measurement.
{"formula": "CaMg3GeN4", "space_group": "Cm", "property": "point defect", "of": {"defect": "Co on Mg's site", "site": ["Mg", "2a", 0.3381, 0, 0.5367]}, "method": {"name": "HSE06 supercell at one k-point, with the atoms held where r²SCAN left them after a search in PBEsol, and corrected for its size", "program": "VASP 6.6.1, with our DFT code for the band gap and the permittivities, and pydefect 0.10.1 for the correction", "known_error": "Twelve levels of V to Ni in five semiconductors, none an oxide or halide, lay 0.2 eV too near the valence band on average and up to 0.75."}, "notes": ["VASP then ran HSE06 on four of the defect's structures and on the perfect cell, with the atoms held. Those are the states that were stable in r²SCAN or might become so, with any other spin that lay lowest in PBEsol but that neither of the two could hold, and the hybrid hasn't tested any other charge. The valence-band top is the perfect cell's highest level, moved by r²SCAN's step from its k-point to the true top, and the gap of 2.3 eV is HSE06's by our DFT code.", "Where Co has a partly filled d or f shell, its levels are less sure, since its structures and spins come from semilocal functionals, and a hybrid too can misplace such a shell.", "Only the nearest neighbours are listed, so longer bonds may be left out.", "The remaining notes are on the crystal's structure and ground state.", "The gap in r²SCAN is typically 20 to 30% too narrow, by our tests."], "caution": "Some of these results are doubtful; see the notes after them.", "values": {"host_band_gap_eV": 2.32, "stable_charges": [1, 0], "further_charges_may_be_stable": true, "transition_levels": [{"charges": "+1/0", "above_valence_band_eV": 0.93, "below_conduction_band_eV": 1.39}]}, "structure": {"cell": {"a": 11.378, "b": 3.296, "c": 8.249, "beta": 131.99}, "sites": [["Ca", "2a", 0, 0, 0], ["Mg", "2a", 0.1413, 0, 0.7886], ["Mg", "2a", 0.3381, 0, 0.5367], ["Mg", "2a", 0.7895, 0, 0.152], ["Ge", "2a", 0.5856, 0, 0.3785], ["N", "2a", 0.1395, 0, 0.5378], ["N", "2a", 0.3815, 0, 0.1127], ["N", "2a", 0.5566, 0, 0.8377], ["N", "2a", 0.7257, 0, 0.333]], "relaxed_in": "r²SCAN", "starting_structure": "a calculated one, made by putting other elements into a structure from the Materials Project or the Crystallography Open Database and relaxing it with the learned potential PET-OMat"}, "ground_state": {"method": "r²SCAN", "program": "our DFT code", "energy_above_hull_meV_per_atom": 47, "magnetic_order": "none"}, "notes_on_the_results": {"notes": ["Charges from +3 to −1 were calculated, in a supercell of 72 atoms whose images lie 10.6 Å apart. There, at one mean-value k-point, away from Γ, VASP relaxed 32 defect structures with PBEsol, and then, with r²SCAN, the best at each charge that the defect held. A relaxation stops, often at its first step in the second functional, once it is predicted to gain under 4 meV more in the first or 8 meV in the second, and that gain is counted. One that runs out of steps may have up to 50 meV left. The size correction (after Kumagai and Oba) uses a static permittivity of 10.5 to 15.8 by axis. Of three sites it is on the one that is lowest at a charge of +1, by 0.32 and 0.47 eV in PBEsol. Its other charges were started only there, and on another site its levels may differ.", "The study in r²SCAN has these doubts. At a charge of +2, but for the move of the valence-band top to HSE06's, holes are bound hardly more deeply than in the perfect crystal, if at all, and may lie on the host. So that charge isn't counted. Whether a charge more positive than +1 is stable isn't known, since that turns on an energy that this method can't give. The hybrid ran only on its structures, so a level beside a charge of +2 isn't settled here either.", "As the Fermi level rises through the gap, the defect's charge goes from +1 to 0. (+1/0) lies 0.93 eV above the valence-band top and 1.39 eV below the conduction-band bottom. No negative state was found to be stable in the gap.", "Counting from the valence-band top, the study from r²SCAN's energies, in the same gap, has (+3/+2) at 0.10 eV; (+2/+1) at 0.24 eV; (+1/0) at 1.20 eV. Not all of that study's levels are settled.", "At a charge of +1, with four unpaired electrons and 79% of the atoms' spin on one Co, it has 4 N at 1.84 to 2.20 Å, where Mg had 4 N at 2.02 to 2.27 Å. At a charge of 0, with three unpaired electrons and 89% of the atoms' spin on one Co, it has 3 N at 1.85 to 1.99 Å, where Mg had 4 N at 2.02 to 2.27 Å (of which 1 N is now 2.97 Å away).", "In r²SCAN another spin lay about as low at a charge of +2. The hybrid may not have been run with that spin, so such a charge may be more stable than it seems here.", "The remaining notes are on the crystal's structure and ground state.", "The crystal lies 47 meV per atom above another structure of this formula, one built by analogy with a form of CaMg₃SiN₄, in space group I4_1/a."]}, "run_times": {"this_property": ["Our DFT code, r²SCAN single point (9 atoms, 81 k-points): 13 s on 4 vCPUs (Intel Xeon).", "Our DFT code, HSE06 single point with band energies (9 atoms, 81 k-points, bands at 2 k-points): 62 s on 16 vCPUs (Intel Xeon).", "Our DFT code, r²SCAN single point with band energies (9 atoms, 192 k-points, bands at 4 k-points): 18 s on 4 vCPUs (Intel Xeon).", "Our DFT code, r²SCAN DFPT Γ-point phonons, permittivity and Born charges with their ground state (9 atoms, 144 k-points, further k-points of its own for the field's response): 4.3 min on 4 vCPUs (Intel Xeon Platinum 8259CL).", "pydefect, finite-size charge corrections, 35 runs: 2 to 3 s each on 4 vCPUs, summing to 77 s.", "Its runs, timed or not, include those on the perfect crystal, and the semilocal search for the defect's structures."]}}